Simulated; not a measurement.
{"series": "Ions by the loss of F from GeF2Brₙ, in the gas", "what_changes": "the number of Br ligands, n", "about": "These values are gathered from the members' own records, and the series may have further members that aren't given here. A pair of members is compared in the methods that have both. The methods disagree on it if two put it in opposite orders, each by more than any stated margin, and it's otherwise too close to tell if one is within that margin. Signs are counted likewise. A percentage is null where the mean size is within the margin. Agreement between methods doesn't show that they're right.", "quantities": [{"quantity": "the threshold at 0 K of dissociative attachment, with the electron on what is lost, in eV", "methods_and_checks": ["A threshold is the least energy that an electron has to bring for the parts at rest, with no barrier or resonance calculated, and a negative one means that the step gives out energy. Single points in PySCF, in a triple-zeta basis with diffuse functions (quadruple zeta for CCSD(T)), on ωB97X-D3(BJ) structures, with a shared spin–orbit shift and, unless the value is vertical, zero-point energy. A member may never have been made. Each ion has the lowest form that any start reached. Other isomers weren't searched for, and may lie lower. Thresholds of attachment aren't checked against measurements."], "members": [{"member": "e⁻ + GeF2 → GeF + F⁻", "ωB97M-V": 2.3, "PBE0-D3(BJ)": 2.28, "r²SCAN-D4": 2.36, "B2GP-PLYP-D3(BJ)": 2.27, "CCSD(T)": 2.32}, {"member": "e⁻ + GeF2Br → GeFBr + F⁻", "ωB97M-V": -0.28, "PBE0-D3(BJ)": -0.13, "r²SCAN-D4": 0.01, "B2GP-PLYP-D3(BJ)": -0.24, "CCSD(T)": -0.22}, {"member": "e⁻ + GeF2Br2 → GeFBr2 + F⁻", "ωB97M-V": 1.69, "PBE0-D3(BJ)": 1.65, "r²SCAN-D4": 1.68, "B2GP-PLYP-D3(BJ)": 1.7, "CCSD(T)": 1.85}], "agreement": {"margin": 0.05, "all methods": {"on_each_member's_sign": {"agree": 2, "disagree": 0, "too_close_to_tell": 1}, "on_each_pair's_order": {"agree": 3, "disagree": 0}}, "PBE0-D3(BJ) against ωB97M-V": {"on_each_member's_sign": {"agree": 3, "disagree": 0}, "on_each_pair's_order": {"agree": 3, "disagree": 0}, "mean_difference": 0.03, "mean_absolute_difference_as_percent_of_the_mean_size": 4.9, "mean_absolute_difference_in_changes_between_members_as_percent_of_their_mean_size": 7.4}, "r²SCAN-D4 against ωB97M-V": {"on_each_member's_sign": {"agree": 2, "disagree": 0, "too_close_to_tell": 1}, "on_each_pair's_order": {"agree": 3, "disagree": 0}, "mean_difference": 0.113, "mean_absolute_difference_as_percent_of_the_mean_size": 8.4, "mean_absolute_difference_in_changes_between_members_as_percent_of_their_mean_size": 11.6}, "B2GP-PLYP-D3(BJ) against ωB97M-V": {"on_each_member's_sign": {"agree": 3, "disagree": 0}, "on_each_pair's_order": {"agree": 3, "disagree": 0}, "mean_difference": 0.00667, "mean_absolute_difference_as_percent_of_the_mean_size": 1.9, "mean_absolute_difference_in_changes_between_members_as_percent_of_their_mean_size": 2.7}, "CCSD(T) against ωB97M-V": {"on_each_member's_sign": {"agree": 3, "disagree": 0}, "on_each_pair's_order": {"agree": 3, "disagree": 0}, "mean_difference": 0.08, "mean_absolute_difference_as_percent_of_the_mean_size": 5.6, "mean_absolute_difference_in_changes_between_members_as_percent_of_their_mean_size": 5.4}}}, {"quantity": "the threshold at 0 K of dissociative ionisation, in eV", "methods_and_checks": ["A threshold is the least energy that an electron has to bring for the parts at rest, with no barrier or resonance calculated, and a negative one means that the step gives out energy. Single points in PySCF, in a triple-zeta basis with diffuse functions (quadruple zeta for CCSD(T)), on ωB97X-D3(BJ) structures, with a shared spin–orbit shift and, unless the value is vertical, zero-point energy. A member may never have been made. Each ion has the lowest form that any start reached. Other isomers weren't searched for, and may lie lower. The check that follows covers only the members that are marked as within it. On 16 measured thresholds of dissociative ionisation (of halomethanes, three hydrides and three carbonyls), ωB97M-V is off by a mean of 0.25 eV (2.1%), which passes the limit of 3% that was set beforehand, as do its trends."], "members": [{"member": "e⁻ + GeF2 → GeF⁺ + F + 2 e⁻", "ωB97M-V": 13.06, "PBE0-D3(BJ)": 13.07, "r²SCAN-D4": 13.28, "B2GP-PLYP-D3(BJ)": 13.1, "CCSD(T)": 13.16}, {"member": "e⁻ + GeF2Br → GeFBr⁺ + F + 2 e⁻", "ωB97M-V": 13.41, "PBE0-D3(BJ)": 13.36, "r²SCAN-D4": 13.54, "B2GP-PLYP-D3(BJ)": 13.43, "CCSD(T)": 13.52}, {"member": "e⁻ + GeF2Br2 → GeFBr2⁺ + F + 2 e⁻", "ωB97M-V": 13.59, "PBE0-D3(BJ)": 13.46, "r²SCAN-D4": 13.61, "B2GP-PLYP-D3(BJ)": 13.56, "CCSD(T)": 13.68}], "agreement": {"margin": 0.05, "all methods": {"on_each_member's_sign": {"agree": 3, "disagree": 0}, "on_each_pair's_order": {"agree": 3, "disagree": 0}}, "PBE0-D3(BJ) against ωB97M-V": {"on_each_member's_sign": {"agree": 3, "disagree": 0}, "on_each_pair's_order": {"agree": 3, "disagree": 0}, "mean_difference": -0.0567, "mean_absolute_difference_as_percent_of_the_mean_size": 0.5, "mean_absolute_difference_in_changes_between_members_as_percent_of_their_mean_size": 26.4}, "r²SCAN-D4 against ωB97M-V": {"on_each_member's_sign": {"agree": 3, "disagree": 0}, "on_each_pair's_order": {"agree": 3, "disagree": 0}, "mean_difference": 0.123, "mean_absolute_difference_as_percent_of_the_mean_size": 0.9, "mean_absolute_difference_in_changes_between_members_as_percent_of_their_mean_size": 37.7}, "B2GP-PLYP-D3(BJ) against ωB97M-V": {"on_each_member's_sign": {"agree": 3, "disagree": 0}, "on_each_pair's_order": {"agree": 3, "disagree": 0}, "mean_difference": 0.01, "mean_absolute_difference_as_percent_of_the_mean_size": 0.2, "mean_absolute_difference_in_changes_between_members_as_percent_of_their_mean_size": 13.2}, "CCSD(T) against ωB97M-V": {"on_each_member's_sign": {"agree": 3, "disagree": 0}, "on_each_pair's_order": {"agree": 3, "disagree": 0}, "mean_difference": 0.1, "mean_absolute_difference_as_percent_of_the_mean_size": 0.7, "mean_absolute_difference_in_changes_between_members_as_percent_of_their_mean_size": 3.8}}}, {"quantity": "the threshold at 0 K of dissociative attachment, with the electron on what remains, in eV", "methods_and_checks": ["A threshold is the least energy that an electron has to bring for the parts at rest, with no barrier or resonance calculated, and a negative one means that the step gives out energy. Single points in PySCF, in a triple-zeta basis with diffuse functions (quadruple zeta for CCSD(T)), on ωB97X-D3(BJ) structures, with a shared spin–orbit shift and, unless the value is vertical, zero-point energy. A member may never have been made. Each ion has the lowest form that any start reached. Other isomers weren't searched for, and may lie lower. Thresholds of attachment aren't checked against measurements."], "members": [{"member": "e⁻ + GeF2 → GeF⁻ + F", "ωB97M-V": 4.73, "PBE0-D3(BJ)": 4.46, "r²SCAN-D4": 4.53, "B2GP-PLYP-D3(BJ)": 4.7, "CCSD(T)": 4.7}, {"member": "e⁻ + GeF2Br → GeFBr⁻ + F", "ωB97M-V": 1.84, "PBE0-D3(BJ)": 1.81, "r²SCAN-D4": 1.97, "B2GP-PLYP-D3(BJ)": 1.9, "CCSD(T)": 1.89}, {"member": "e⁻ + GeF2Br2 → GeFBr2⁻ + F", "ωB97M-V": 1.16, "PBE0-D3(BJ)": 1.14, "r²SCAN-D4": 1.26, "B2GP-PLYP-D3(BJ)": 1.27, "CCSD(T)": 1.34}], "agreement": {"margin": 0.05, "all methods": {"on_each_member's_sign": {"agree": 3, "disagree": 0}, "on_each_pair's_order": {"agree": 3, "disagree": 0}}, "PBE0-D3(BJ) against ωB97M-V": {"on_each_member's_sign": {"agree": 3, "disagree": 0}, "on_each_pair's_order": {"agree": 3, "disagree": 0}, "mean_difference": -0.107, "mean_absolute_difference_as_percent_of_the_mean_size": 4.1, "mean_absolute_difference_in_changes_between_members_as_percent_of_their_mean_size": 7.0}, "r²SCAN-D4 against ωB97M-V": {"on_each_member's_sign": {"agree": 3, "disagree": 0}, "on_each_pair's_order": {"agree": 3, "disagree": 0}, "mean_difference": 0.01, "mean_absolute_difference_as_percent_of_the_mean_size": 5.6, "mean_absolute_difference_in_changes_between_members_as_percent_of_their_mean_size": 9.2}, "B2GP-PLYP-D3(BJ) against ωB97M-V": {"on_each_member's_sign": {"agree": 3, "disagree": 0}, "on_each_pair's_order": {"agree": 3, "disagree": 0}, "mean_difference": 0.0467, "mean_absolute_difference_as_percent_of_the_mean_size": 2.6, "mean_absolute_difference_in_changes_between_members_as_percent_of_their_mean_size": 3.9}, "CCSD(T) against ωB97M-V": {"on_each_member's_sign": {"agree": 3, "disagree": 0}, "on_each_pair's_order": {"agree": 3, "disagree": 0}, "mean_difference": 0.0667, "mean_absolute_difference_as_percent_of_the_mean_size": 3.4, "mean_absolute_difference_in_changes_between_members_as_percent_of_their_mean_size": 5.9}}}]}